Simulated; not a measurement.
{"formula": "Mg13Fe", "space_group": "C2/m", "property": "Bader charges", "method": {"name": "r²SCAN, with Bader's analysis of the density", "program": "our DFT code", "known_error": "In our tests on over 100 crystals, our DFT code's and VASP's mean charges of an element differed by 0.01 e in the median, and by about 0.3 e at most, in perchlorates, where our DFT code's match a calculation with all the electrons."}, "notes": ["Sites are numbered by element in the order of the structure's list, and are given only where an element's atoms differ by 0.05 e or more.", "A Bader charge is not an oxidation state: in a salt it's usually smaller, and in an alloy it also counts how the atoms share the space.", "Our own script averages the atoms' charges, and gives any maximum of the density on a bond between two like atoms of a non-metal or metalloid to those atoms.", "Electrons between the atoms, as in an electride, count as an atom's unless the density has a maximum there.", "The remaining notes are on the crystal's structure and ground state.", "r²SCAN puts the magnetic metals Cr, Fe and Co too low in energy beside many of their compounds, so one that has been made can seem unstable, most of all where that element is among its competing phases.", "A non-collinear magnetic order, of which none was calculated, may be lower.", "r²SCAN can give a metal moments that are too large, or that the real one lacks, and can choose the wrong order."], "caution": "The crystal's structure or ground state is in some doubt; see the notes after the results.", "values": {"mean_charges_e": {"Mg": 0.66, "Fe": -7.31}, "charges_of_unlike_sites_e": {"Mg1": 1.17, "Mg2": 0.94, "Mg3": -1.03, "Mg4": 0.97, "Mg5": 0.92}, "mean_basin_volumes_Å3": {"Mg": 16.1, "Fe": 82.0}, "electrons_outside_the_atoms_per_formula_unit": 1.26}, "structure": {"cell": {"a": 12.547, "b": 8.764, "c": 5.638, "beta": 101.66}, "sites": [["Mg", "2a", 0, 0, 0], ["Mg", "4i", 0.216, 0, 0.3691], ["Mg", "4i", 0.3888, 0, 0.0903], ["Mg", "8j", 0.0777, 0.2915, 0.3152], ["Mg", "8j", 0.1718, 0.1715, 0.809], ["Fe", "2c", 0, 0, 0.5]], "relaxed_in": "r²SCAN", "starting_structure": "a guess, made by putting other elements into another crystal's structure, and relaxing or resizing it with learned potentials"}, "ground_state": {"method": "r²SCAN", "program": "our DFT code", "energy_above_hull_meV_per_atom": 72, "magnetic_order": "antiferromagnetic"}, "notes_on_the_results": {"notes": ["The density has maxima away from the nuclei, whose 1.26 electrons per formula unit belong to no atom.", "The basins leave out 4% of the cell, where the density is under 0.001 electrons per bohr³ or belongs to no atom.", "The remaining notes are on the crystal's structure and ground state.", "In its magnetic order, a distortion strains the crystal by up to 0.9% and shifts atoms by up to 0.03 Å, which is averaged out in the structure that is given."]}, "run_times": {"this_property": ["Our DFT code, r²SCAN single point with Bader charges (28 atoms, 162 k-points, spin-polarised): 33 min on 32 vCPUs (Intel Xeon)."]}}